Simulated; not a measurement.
{"formula": "Mo2SeS3", "space_group": "P-6m2", "property": "lattice thermal conductivity", "of": {"temperature_K": 600}, "method": {"name": "the phonons' Boltzmann equation with three-phonon, four-phonon and isotope scattering, and wave-like tunnelling between branches, on forces from r²SCAN+rVV10", "program": "The DFT code, phono3py 4.13 and FourPhonon 1.3, with our own scripts for the force constants", "known_error": "In our test of r²SCAN+rVV10 near 300 K on 14 crystals of layers or chains, and none of molecules, it was typically a factor of 1.4 from the measured value, and mostly too high."}, "notes": ["Se and S are ordered here on sites with like surroundings, over which a real sample may mix them at random. The conductivity is the ordered model's. Scattering by disorder is left out, so the disordered alloy's may be several times lower, above all where it mixes unlike masses.", "The conductivity is a mean over directions, for the perfect lattice as it is at 0 K, whether or not that survives to this temperature.", "The force constants were fitted to the forces in 90 randomly displaced supercells, with Born charges found by perturbation theory with r²SCAN.", "Across weak bonds the value is the least sure: in three layered crystals, other random supercells moved it by 11 to 24%, and the ratio of the best direction to the worst by up to 37%.", "The strongest bonds set the cubic forces' share, which says little of a loosely held atom.", "The carriers' medians are weighted by the heat that each mode carries, and that of the free path needn't be the product of the other two. These medians follow whichever modes still carry the heat, so more scattering can raise them.", "The carriers' speed along a direction is only its part that way, and the figures that name no direction are of the mean.", "Branches are counted from the lowest at each wavevector.", "The phonons' mesh has 675 wavevectors, and a listed mode's share of the heat is that of all its equivalent wavevectors together. The modes nearest Γ also stand for the longer waves that the mesh misses, so their shares, and those of the lowest frequencies, depend on the mesh.", "The grains' walls are taken to scatter every phonon. The values by axis within one grain have the bulk crystal's tunnelling.", "An element's sites are numbered in the order in which the structure lists them.", "Wavevectors q are in the reciprocal axes of the conventional cell."], "caution": "Some of these results are doubtful; see the notes after them.", "values": {"conductivity_W_per_m_K": 27, "conductivity_by_axis_W_per_m_K": {"a": 41, "b": 41, "c": 0.69}, "isotopically_pure_conductivity_W_per_m_K": 30, "conductivity_in_100_nm_grains_W_per_m_K": 16, "conductivity_by_axis_within_one_100_nm_grain_W_per_m_K": {"a": 24, "b": 24, "c": 0.32}, "frequency_below_which_heat_is_carried_in_100_nm_grains_cm-1": {"50%": 114, "90%": 174}, "percent_of_heat_by_the_lowest_three_branches_in_100_nm_grains": 22, "lattice_thermal_diffusivity_mm2_per_s": 13, "isochoric_heat_capacity_MJ_per_m3_K": 2.13, "heat_carriers": {"median_free_path_nm": 70, "median_speed_km_per_s": 3.5, "median_lifetime_ps": 17, "percent_of_heat_capacity_that_carries_half_the_heat": 4.4}, "heat_carriers_along_the_best_direction": {"median_speed_km_per_s": 3.0, "median_lifetime_ps": 16, "percent_of_heat_capacity_that_carries_half_the_heat": 2.9}, "heat_carriers_along_the_worst_direction": {"median_speed_km_per_s": 1.6, "median_lifetime_ps": 75, "percent_of_heat_capacity_that_carries_half_the_heat": 0.03}, "frequency_below_which_heat_is_carried_cm-1": {"50%": 105, "90%": 164}, "percent_of_heat_by_frequency_cm-1": {"0 to 40": 7, "40 to 60": 14, "60 to 80": 11, "80 to 100": 15, "100 to 120": 16, "120 to 140": 16, "140 to 160": 9, "160 to 180": 6, "180 to 200": 2, "over 200": 4}, "percent_of_heat_by_branch": {"1": 7, "2": 6, "3": 8, "4": 8, "5": 7, "6": 7, "7 to 36": 55}, "modes_that_carry_the_most_heat": [{"branch": 8, "at": "q = (1/15, 0, 1/3)", "equivalent_wavevectors": 12, "frequency_cm-1": 48, "speed_km_per_s": 4.4, "lifetime_ps": 46, "percent_of_heat": 2.3}, {"branch": 8, "at": "q = (1/15, 0, 0)", "equivalent_wavevectors": 6, "frequency_cm-1": 48, "speed_km_per_s": 5.1, "lifetime_ps": 49, "percent_of_heat": 1.9}, {"branch": 10, "at": "q = (1/15, 0, 1/3)", "equivalent_wavevectors": 12, "frequency_cm-1": 55, "speed_km_per_s": 6.3, "lifetime_ps": 24, "percent_of_heat": 1.4}, {"branch": 10, "at": "q = (2/15, 0, 1/3)", "equivalent_wavevectors": 12, "frequency_cm-1": 104, "speed_km_per_s": 5.8, "lifetime_ps": 25, "percent_of_heat": 1.4}, {"branch": 3, "at": "q = (1/15, 0, 1/3)", "equivalent_wavevectors": 12, "frequency_cm-1": 31, "speed_km_per_s": 3.3, "lifetime_ps": 56, "percent_of_heat": 1.4}, {"branch": 11, "at": "q = (2/15, 0, 1/3)", "equivalent_wavevectors": 12, "frequency_cm-1": 106, "speed_km_per_s": 5.7, "lifetime_ps": 26, "percent_of_heat": 1.3}, {"branch": 11, "at": "q = (1/15, 0, 1/3)", "equivalent_wavevectors": 12, "frequency_cm-1": 58, "speed_km_per_s": 5.7, "lifetime_ps": 24, "percent_of_heat": 1.3}, {"branch": 12, "at": "q = (1/15, 0, 1/3)", "equivalent_wavevectors": 12, "frequency_cm-1": 60, "speed_km_per_s": 5.6, "lifetime_ps": 24, "percent_of_heat": 1.3}], "heat_capacity_weighted_anharmonic_linewidth_percent_of_frequency": 0.5, "cubic_forces_at_classical_thermal_displacements_percent_of_harmonic": 16, "four_phonon_percent_of_heat_carrying_phonons_scattering": 4, "tunnelling_percent_of_conductivity": 0}, "structure": {"cell": {"a": 3.204, "c": 25.206}, "sites": [["Mo", "1a", 0, 0, 0], ["Mo", "1b", 0, 0, 0.5], ["Mo", "2h", "1/3", "2/3", 0.2456], ["Se", "2h", "1/3", "2/3", 0.4328], ["S", "2g", 0, 0, 0.1843], ["S", "2g", 0, 0, 0.307], ["S", "2h", "1/3", "2/3", 0.0613]], "relaxed_in": "r²SCAN+rVV10", "starting_structure": "a calculated one from the Alexandria database"}, "ground_state": {"method": "r²SCAN+rVV10", "program": "dft", "energy_above_hull_meV_per_atom": 9, "magnetic_order": "none"}, "notes_on_the_results": {"notes": ["The conductivity would be 6% higher without four-phonon scattering, and 17% lower in the relaxation-time approximation.", "Our own correction for the longest sound waves, which phono3py's mesh samples poorly, gives 4% of the conductivity.", "By the fitted force constants, the lowest optical mode at Γ is 19 cm⁻¹, moving the atoms mostly perpendicular to c, with 48% of its kinetic energy on Mo (27% on Mo1 and 20% on Mo2), 33% on Se and 19% on S (18% on S3); and the lowest mode of the waves that double the cell, at A, is 10 cm⁻¹, moving the atoms mostly perpendicular to c, with 46% of its kinetic energy on Mo (24% on Mo2 and 21% on Mo3), 40% on Se and 14% on S. Under 40 cm⁻¹ the fit can be off by tens of cm⁻¹, and can hide a weak instability.", "In its harmonic spectrum, by frozen waves, a mode at Γ or on the zone's boundary is too soft, beside the calculation's noise, to be sure of its frequency or that it's real.", "The remaining notes are on the crystal's structure and ground state.", "The crystal's relaxation began in space group P3m1 with 12 atoms in the primitive cell, and ended within 0.03 Å of the higher symmetry of space group P-6m2.", "At its size, the gap in r²SCAN+rVV10 is typically 20 to 40% too narrow, by our tests, and can be under half the real one."]}, "run_times": {"this_property": ["Drawing of randomly displaced supercells: 1 s on 4 vCPUs (AMD EPYC).", "r²SCAN+rVV10 single point, 94 runs: from 6 s (36 atoms, 10 k-points) to 31 s (60 atoms, 10 k-points) on 16 vCPUs (AMD EPYC), summing to 24 min.", "r²SCAN DFPT permittivity and Born charges with their ground state (12 atoms, 200 k-points, further k-points of its own for the field's response): 32 s on 16 vCPUs (AMD EPYC).", "phono3py and FourPhonon, phonon Boltzmann transport with three-phonon scattering and randomly sampled four-phonon processes, after a fit of force constants to given forces (12 atoms, 675 three-phonon q-points): 2.9 min on 16 vCPUs (Intel Xeon).", "Together these used 7.3 vCPU-hours."]}}